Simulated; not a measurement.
{"formula": "Cs3HSe", "space_group": "Pmmn", "property": "relaxed structure and formation energy", "method": {"name": "r²SCAN+rVV10", "program": "dft"}, "notes": ["The hull is built from a list of measured and predicted phases of these elements, in the same method. Most of those were relaxed by a learned potential and then loosely by DFT, which in a few left the potential's cell as it was.", "The formation energy leaves out zero-point energy, which matters with so much hydrogen.", "A label such as Cs1 counts that element's sites, in the structure's order.", "The formation energy is relative to bcc Cs, H₂ molecules and trigonal Se.", "Our list of phases has no other structure of this formula, so none was compared.", "The gap in r²SCAN+rVV10 is typically 20 to 30% too narrow, by our tests."], "structure": {"origin_choice": 2, "cell": {"a": 5.246, "b": 7.739, "c": 9.12}, "sites": [["Cs", "2a", 0.25, 0.25, 0.0723], ["Cs", "4e", 0.25, -0.0003, 0.6557], ["H", "2a", 0.25, 0.25, 0.4069], ["Se", "2b", 0.25, 0.75, 0.1822]], "relaxed_in": "r²SCAN+rVV10", "before_relaxation": {"source": "a calculated one from the Alexandria database", "space_group": "Pmmn", "origin_choice": 2, "cell": {"a": 5.025, "b": 8.005, "c": 10.274}, "sites": [["Cs", "2a", 0.25, 0.25, 0.0628], ["Cs", "4e", 0.25, 0.0108, 0.6572], ["H", "2a", 0.25, 0.25, 0.4113], ["Se", "2b", 0.25, 0.75, 0.173]]}}, "values": {"formation_energy_eV_per_atom": -0.871, "energy_above_hull_meV_per_atom": 40, "cohesive_energy_eV_per_atom": 2.35, "band_gap_eV": 2.85, "gap_is_direct": false, "least_direct_gap_eV": 2.93, "density_g_per_cm3": 4.29, "volume_Å3_per_atom": 37.02, "magnetic_order": "none", "dimensions_of_bonding": 3, "is_polar": false, "nearest_neighbours_Å": {"Cs–H": 2.98, "Cs–Se": 3.5}, "neighbours": {"Cs1": "1 H at 3.05 Å and 4 Se (2 at 3.50 and 2 at 4.00 Å, the nearest two 97° apart)", "Cs2": "3 H (1 at 2.98 and 2 at 3.31 Å) and 2 Se at 3.58 Å (Se–Cs–Se 94°) [distorted CsH₃Se₂ square pyramid]", "H": "7 Cs (2 at 2.98, 1 at 3.05 and 4 at 3.31 Å)", "Se": "8 Cs (2 at 3.50, 4 at 3.58 and 2 at 4.00 Å)"}, "shortest_distances_of_other_pairs_Å": {"Cs–Cs": 3.87}, "lowest_mixture_of_other_formulas": [{"formula": "Cs2Se", "space_group": "Pnma", "share_of_atoms": 0.6, "formation_energy_eV_per_atom": -1.319, "structure_is_from": "the Materials Project"}, {"formula": "CsH", "space_group": "Pm-3m", "share_of_atoms": 0.4, "formation_energy_eV_per_atom": -0.3, "structure_is_from": "the Materials Project"}], "energy_above_that_mixture_meV_per_atom": 40}, "notes_on_the_results": {"notes": ["DFT reaches this structure both by itself and after a learned potential has taken the relaxation's first steps. No distortion of lower symmetry was looked for, except any that an order of spins or orbitals brings, so the crystal may be unstable against one.", "The CsH in the mixture lies 7 meV per atom below a measured form, which is in space group Fm-3m (COD 9008622).", "No moments survive from a start with parallel spins.", "The band gap is indirect, from a point near k = (0.27, 0, 0) to a point near k = (0, 0, 0.33). The least direct gap lies at the zone-boundary point k = (0, 0, 0.5). Here k is in the reciprocal axes of the conventional cell."], "on_the_method": {"known_error": "On compounds with a large volume per atom in our tests, it missed measured formation enthalpies by 0.06 eV per atom and volumes by 1.7% on average. Its competing phases and elements may have used any of our builds. Put on one zero, their energies agreed within 0.13 meV per atom in nine of ten, but about one magnetic run in fifty ended in another state."}}, "run_times": {"relaxation_and_ground_state": ["The learned potential PET-MAD, first guess at the structure, which DFT may not use (10 atoms): 12 s on 4 vCPUs (Intel Xeon).", "r²SCAN+rVV10 single point, 2 runs (10 atoms, spin-polarised): 15 s (24 k-points) and 26 s (45 k-points) on 4 vCPUs (Intel Xeon).", "r²SCAN+rVV10 relaxation, 3 runs (10 atoms): from 9 s (24 k-points, 2 steps) to 40 s (24 k-points, 7 steps) on 4 vCPUs (Intel Xeon), summing to 82 s.", "r²SCAN+rVV10 relaxation (10 atoms, 96 k-points, 2 steps): 13 s on 16 vCPUs (Intel Xeon).", "r²SCAN+rVV10 single point with band energies (10 atoms, 24 k-points, bands at 55 k-points): 11 s on 16 vCPUs (Intel Xeon).", "r²SCAN+rVV10 single point with band energies, 2 runs (10 atoms, 24 k-points): 9 s (bands at 7 k-points) and 17 s (bands at 35 k-points) on 4 vCPUs (Intel Xeon).", "Together these used 17 vCPU-minutes."]}}